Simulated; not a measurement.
{"formula": "Sc4C3", "space_group": "I-43d", "property": "electronic permittivity and Born charges", "method": {"name": "HSE06 perturbation theory, with the ions held, on the structure from r²SCAN", "program": "dft", "known_error": "In our tests of HSE06 on 19 crystals without moments, the electronic permittivity was typically 2% from the measured one, and at worst 35% too low."}, "notes": ["The indices and the reflectance, at normal incidence, hold well below the gap and above the vibrations, and the polarisability is by Clausius and Mossotti's relation.", "Tensors have x along a and y in the plane of a and b, and a Born tensor is that of the atom at its site's listed position, with a row for each direction of the field.", "The structure's stability wasn't tested in HSE06.", "The remaining notes are on the crystal's structure and ground state.", "In an intermetallic compound, boride, carbide or silicide of a transition metal, the gap in r²SCAN can be too wide as well as too narrow."], "caution": "Some of these results are doubtful; see the notes after them.", "values": {"electronic_permittivity": 13.6, "refractive_index": 3.69, "principal_refractive_indices": [3.689, 3.689, 3.689], "birefringence": 0.0, "reflectance_below_the_gap": 0.329, "electronic_polarisability_Å3_per_formula_unit": 18.0, "electronic_permittivity_tensor": [[13.6, 0, 0], [0, 13.6, 0], [0, 0, 13.6]], "born_charges_e": [{"site": "Sc", "mean": 3.32, "tensor": [[3.32, -0.23, -0.01], [-0.01, 3.32, -0.23], [-0.23, -0.01, 3.32]]}, {"site": "C", "mean": -4.42, "tensor": [[-3.93, 0, 0], [0, -4.67, -0.19], [0, 0.19, -4.67]]}]}, "structure": {"cell": {"a": 7.203}, "sites": [["Sc", "16c", 0.0491, 0.0491, 0.0491], ["C", "12a", 0.375, 0, 0.25]], "relaxed_in": "r²SCAN", "starting_structure": "a calculated one from the Materials Project"}, "ground_state": {"method": "r²SCAN", "program": "dft", "energy_above_hull_meV_per_atom": 0, "magnetic_order": "none"}, "notes_on_the_results": {"notes": ["Where the gap without exact exchange is narrow or closed, as it is here, HSE06's electronic permittivity can be far off."]}, "run_times": {"this_property": ["HSE06 single point (14 atoms, 4×4×4 k-mesh): 19 s on 16 vCPUs (AMD EPYC).", "HSE06 DFPT permittivity and Born charges with their ground state (14 atoms, 4×4×4 k-mesh, 8×8×8 k-mesh for the field's response in a reduced basis, 2×2×2 k-mesh for the exact exchange in that response): 5.7 min on 16 vCPUs (AMD EPYC).", "Together these used 97 vCPU-minutes."]}}